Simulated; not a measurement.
{"material": "amorphous SiO₂/largely crystalline HfO₂ with an oxide layer of 75% Nb and 25% Sr", "family": "dipole layers between amorphous silica and largely crystalline hafnia", "design": {"dopant": "Sr", "codopant": "Nb", "share": 75}, "added_cations_1e14_per_cm2": {"Nb": 5.44, "Sr": 1.81}, "method": "Learned potentials made this structure. NEP89 quenched the two films, and PET-MAD relaxed them, and then, with every mass set to 25 u, melted the middle of the stack at 5000 K, held it at 3200 K for 4.5 ps, cooled it to 1400 K in 9 ps and then to 100 K, and relaxed it. r²SCAN at 500 eV (PAW, Γ point, dipole correction) then relaxed it for up to 12 steps, towards 0.12 eV/Å. Atoms tagged 0 stayed where the potentials put them, and those tagged 2 moved as one body. The undoped stacks' and crystalline oxides' values were calculated beforehand in the DFT code, with the same PAW files. A threshold shift is the vacuum step of a blank, which is the same stack with a layer of HfO₂, less this stack's.", "check_against_measurements": "This method missed its check: for six elements, differences between mean shifts were 0.32 V off, where 0.25 was allowed and predicting no change gives 0.44. That supports a large change's direction, and not its size. The other quantities are unchecked. No measured shift was compared for Nb. Measured with Sr alone, in other stacks: the most negative of five caps of unknown dose (Kirsch et al., Applied Physics Letters, 2008), whose shifts were 0.25 to 0.6 V in size (Sivasubramani et al., VLSI Symposium 2007).", "limits": "There is no silicon channel, gate metal or fixed charge, and the layer was put at the interface by hand. The potentials have no explicit long-range electrostatics. PET-MAD's energies favour large dipoles more than r²SCAN's do, so it probably exaggerates differences between layers. The slab's free faces can set its gap. The melt's height is fixed by an assumed volume for each oxide, which the added thickness mostly repeats.", "note": "This is one small glass. Its step scatters from glass to glass by 0.6 to 1.2 V, depending on the layer, so only the mean of many is a prediction. A state's shares are as the DFT code divides it among the atoms, and another division would give other shares.", "zero_of_the_shifts": "The blank only adds HfO₂ to HfO₂, which should shift nothing, yet its vacuum step lies 0.26 ± 0.05 V from that of the stack with no layer, for an unknown cause. So the zero of these shifts is unsure by about that much, and those from the blank were mostly more negative than the measured ones.", "threshold_shift_of_all_cells_V": {"mean": -0.516, "standard_error": 0.071, "cells": 128, "mean_from_the_stack_with_no_layer": -0.252}, "r2SCAN": {"vacuum_step_hafnia_less_silica_eV": -2.212, "slab_gap_eV": 1.936, "highest_filled_state_shares": {"Si": 0.04, "O": 0.95, "Hf": 0.0, "Nb": 0.0, "Sr": 0.01}, "lowest_empty_state_shares": {"Si": 0.0, "O": 0.32, "Hf": 0.05, "Nb": 0.63, "Sr": 0.0}, "threshold_shift_V": 0.429, "largest_force_left_eV_per_angstrom": 0.099, "dopants": {"Nb": {"effective_coordination_number": 4.71, "oxygen_bond_angstrom": 1.93, "share_of_its_oxygens_on_Si": 0.2, "share_of_its_oxygens_on_Hf": 0.6}, "Sr": {"effective_coordination_number": 5.22, "oxygen_bond_angstrom": 2.527, "share_of_its_oxygens_on_Si": 0.67, "share_of_its_oxygens_on_Hf": 0.22}}, "Si_O_Si_bridges": 43, "oxygens_on_one_Si": 10, "O_O_bonds": 0}, "structure_from_the_learned_potentials": {"cell_angstrom": [10.5, 10.5, 30.0], "elements": "Si Si Si O O Si O Si O O O O O Si O Si O Si O O O Si O O Si O O O O O Si Si Si O Si Si O Si O O O O Si O Si O O O O O Si Si O O O Si Si O O O Si O O Si O O O O O O O O O O Hf O Hf Hf Hf O O Hf O O O O O O Hf Hf O Hf Hf O O Hf Hf O O Hf Hf Hf O O O Hf O Hf O Hf Hf O O O O O Hf O O Hf O O O O O O O O O O Hf O O O O O Hf O O Hf O O O Hf O Nb O O Nb O O Nb Nb O O Nb O Sr O O O O O O O Nb O O Sr", "tags": "0111111110000101010111011111001000110011111001111100000000010000100101112111222211211221122121221212212121112212111211221111212112112221212222211111111111111111111111111", "positions_angstrom": [[6.223, 4.49, 6.726], [6.095, 4.416, 9.775], [8.325, 2.59, 10.545], [5.078, 1.994, 16.026], [6.945, 7.345, 15.816], [0.943, 5.744, 11.02], [0.832, 5.108, 9.528], [8.914, 6.752, 12.516], [10.061, 5.718, 11.911], [4.187, 0.811, 6.075], [7.568, 8.087, 6.177], [6.368, 3.982, 8.254], [7.666, 4.291, 5.978], [7.382, 5.883, 15.222], [9.73, 7.758, 7.658], [4.564, 1.378, 12.195], [4.166, 2.169, 8.269], [7.486, 0.64, 12.307], [9.373, 4.705, 7.912], [8.546, 1.842, 11.966], [3.892, 2.895, 12.16], [9.838, 9.479, 12.923], [4.89, 8.663, 6.53], [8.0, 1.815, 16.464], [1.134, 10.272, 15.341], [6.828, 5.787, 10.008], [8.036, 7.44, 11.323], [7.114, 10.366, 10.942], [3.679, 10.112, 8.369], [10.27, 10.38, 7.386], [7.489, 0.151, 9.394], [9.988, 9.17, 8.399], [6.169, 7.696, 6.986], [6.127, 0.39, 8.551], [6.64, 7.37, 10.26], [3.739, 4.432, 11.66], [9.416, 6.224, 5.628], [9.2, 7.764, 6.123], [9.665, 3.425, 10.274], [2.117, 4.748, 11.662], [3.57, 0.572, 13.099], [9.738, 7.926, 13.334], [1.271, 8.908, 10.633], [8.571, 9.499, 9.076], [10.389, 3.931, 8.925], [5.43, 7.886, 11.098], [8.29, 1.558, 9.306], [6.895, 3.329, 10.687], [1.417, 7.282, 10.983], [10.398, 9.541, 11.402], [9.216, 4.729, 6.282], [3.746, 9.859, 6.749], [6.428, 7.874, 8.609], [5.076, 3.48, 6.12], [2.205, 9.547, 6.208], [0.645, 10.102, 6.052], [0.906, 2.618, 6.383], [0.977, 9.071, 9.02], [0.717, 1.18, 5.58], [4.534, 4.546, 10.257], [3.995, 2.358, 6.649], [5.842, 6.102, 6.687], [2.51, 2.918, 6.257], [4.596, 0.791, 9.032], [4.598, 1.003, 10.608], [0.59, 2.769, 8.003], [10.373, 3.712, 5.706], [2.521, 9.633, 11.178], [10.183, 8.895, 5.357], [8.373, 10.148, 13.227], [6.09, 1.266, 12.829], [5.992, 5.078, 14.966], [9.765, 4.678, 22.821], [5.358, 9.36, 14.799], [7.964, 4.725, 18.422], [4.232, 7.735, 17.01], [1.016, 0.543, 23.114], [6.265, 8.452, 24.21], [2.761, 3.205, 24.213], [6.265, 9.926, 22.821], [8.042, 3.403, 20.325], [9.707, 2.124, 20.371], [6.264, 1.953, 22.628], [0.94, 0.864, 20.954], [6.271, 9.123, 20.281], [4.513, 1.908, 24.586], [1.015, 1.914, 24.586], [4.482, 0.783, 20.986], [6.388, 2.279, 20.574], [9.764, 3.207, 24.213], [2.766, 9.928, 22.827], [9.743, 7.1, 20.488], [6.262, 3.204, 24.212], [7.906, 7.679, 19.104], [1.015, 7.162, 24.586], [9.768, 8.456, 24.215], [4.554, 9.976, 19.399], [2.765, 1.956, 22.627], [4.057, 8.098, 19.68], [4.514, 0.542, 23.112], [4.512, 5.79, 23.106], [7.918, 9.74, 19.264], [6.268, 7.202, 22.624], [1.366, 5.927, 17.079], [8.01, 1.909, 24.584], [0.85, 9.876, 19.391], [3.475, 2.594, 18.457], [2.8, 2.011, 20.382], [8.016, 7.159, 24.58], [1.014, 5.795, 23.11], [6.279, 7.097, 20.408], [1.011, 4.356, 24.639], [1.061, 3.233, 19.958], [2.668, 0.3, 19.23], [2.942, 3.575, 14.661], [4.513, 4.35, 24.634], [3.138, 2.525, 16.407], [0.896, 5.928, 21.01], [9.771, 1.958, 22.629], [2.765, 8.454, 24.213], [6.327, 0.843, 19.135], [4.615, 3.297, 20.525], [3.139, 6.602, 14.937], [8.061, 0.824, 20.963], [8.013, 4.351, 24.635], [8.011, 6.126, 21.036], [9.767, 9.928, 22.826], [8.131, 5.997, 13.769], [4.857, 10.308, 17.427], [6.264, 4.675, 22.821], [2.715, 6.875, 20.559], [9.699, 0.754, 18.88], [4.516, 7.157, 24.579], [2.763, 7.205, 22.626], [9.775, 7.208, 22.627], [4.564, 5.99, 21.009], [8.013, 5.79, 23.108], [9.6, 9.085, 20.158], [2.762, 4.678, 22.824], [8.014, 0.54, 23.113], [4.517, 9.598, 24.638], [8.013, 9.6, 24.638], [1.017, 9.604, 24.643], [4.517, 4.412, 18.772], [9.833, 5.658, 18.908], [6.323, 1.394, 17.206], [1.201, 3.144, 17.157], [4.319, 5.354, 12.855], [4.108, 5.068, 14.774], [0.063, 0.119, 16.534], [4.024, 4.492, 16.773], [0.88, 4.556, 18.429], [2.374, 7.507, 16.658], [7.267, 9.908, 17.24], [1.355, 8.365, 20.551], [9.91, 1.976, 16.658], [2.671, 5.286, 19.15], [3.924, 8.591, 12.705], [2.196, 0.98, 15.499], [6.162, 5.64, 18.902], [6.362, 3.168, 18.256], [9.536, 3.307, 18.224], [10.232, 2.5, 15.033], [0.411, 10.329, 13.864], [8.097, 5.132, 16.492], [5.8, 8.77, 16.355], [1.552, 8.54, 17.952], [1.79, 8.791, 15.36], [1.618, 2.033, 13.122]]}, "structure_after_r2SCAN": {"cell_angstrom": [10.5, 10.5, 30.0], "elements": "Si Si Si O O Si O Si O O O O O Si O Si O Si O O O Si O O Si O O O O O Si Si Si O Si Si O Si O O O O Si O Si O O O O O Si Si O O O Si Si O O O Si O O Si O O O O O O O O O O Hf O Hf Hf Hf O O Hf O O O O O O Hf Hf O Hf Hf O O Hf Hf O O Hf Hf Hf O O O Hf O Hf O Hf Hf O O O O O Hf O O Hf O O O O O O O O O O Hf O O O O O Hf O O Hf O O O Hf O Nb O O Nb O O Nb Nb O O Nb O Sr O O O O O O O Nb O O Sr", "tags": "0111111110000101010111011111001000110011111001111100000000010000100101112111222211211221122121221212212121112212111211221111212112112221212222211111111111111111111111111", "positions_angstrom": [[6.223, 4.49, 6.726], [6.063, 4.378, 9.763], [8.342, 2.59, 10.529], [5.049, 2.018, 15.723], [7.075, 7.244, 15.585], [0.996, 5.799, 10.944], [0.856, 5.13, 9.47], [8.857, 6.68, 12.4], [10.092, 5.789, 11.774], [4.187, 0.811, 6.075], [7.568, 8.087, 6.177], [6.368, 3.982, 8.254], [7.666, 4.291, 5.978], [7.394, 5.744, 15.018], [9.73, 7.758, 7.658], [4.609, 1.339, 12.167], [4.166, 2.169, 8.269], [7.496, 0.665, 12.289], [9.373, 4.705, 7.912], [8.597, 1.823, 11.937], [3.769, 2.762, 11.994], [9.697, 9.36, 12.932], [4.89, 8.663, 6.53], [7.999, 1.807, 16.248], [1.186, 10.125, 15.25], [6.688, 5.781, 10.056], [7.992, 7.426, 11.242], [7.129, 10.386, 10.933], [3.679, 10.112, 8.369], [10.27, 10.38, 7.386], [7.496, 0.16, 9.379], [9.988, 9.17, 8.399], [6.169, 7.696, 6.986], [6.127, 0.39, 8.551], [6.578, 7.376, 10.234], [3.708, 4.317, 11.534], [9.416, 6.224, 5.628], [9.2, 7.764, 6.123], [9.687, 3.429, 10.279], [2.152, 4.815, 11.591], [3.713, 0.474, 13.111], [9.557, 7.824, 13.36], [1.154, 8.953, 10.652], [8.571, 9.499, 9.076], [10.389, 3.931, 8.925], [5.383, 7.957, 11.055], [8.306, 1.565, 9.287], [6.908, 3.322, 10.675], [1.512, 7.35, 10.969], [10.208, 9.392, 11.391], [9.216, 4.729, 6.282], [3.746, 9.859, 6.749], [6.428, 7.874, 8.609], [5.076, 3.48, 6.12], [2.205, 9.547, 6.208], [0.645, 10.102, 6.052], [0.906, 2.618, 6.383], [0.977, 9.071, 9.02], [0.717, 1.18, 5.58], [4.473, 4.408, 10.122], [3.995, 2.358, 6.649], [5.842, 6.102, 6.687], [2.51, 2.918, 6.257], [4.596, 0.791, 9.032], [4.608, 0.88, 10.61], [0.59, 2.769, 8.003], [10.373, 3.712, 5.706], [2.201, 9.905, 11.31], [10.183, 8.895, 5.357], [8.303, 10.144, 13.25], [6.134, 1.382, 12.782], [5.963, 5.008, 14.854], [9.691, 4.629, 22.421], [5.482, 9.183, 14.444], [7.909, 4.701, 18.196], [4.325, 7.586, 16.671], [0.942, 0.494, 22.714], [6.191, 8.402, 23.81], [2.687, 3.156, 23.813], [6.191, 9.876, 22.421], [7.992, 3.362, 20.021], [9.683, 2.115, 20.025], [6.191, 1.904, 22.228], [0.876, 0.795, 20.54], [6.224, 9.116, 19.913], [4.439, 1.859, 24.186], [0.941, 1.864, 24.186], [4.412, 0.709, 20.597], [6.326, 2.235, 20.188], [9.691, 3.158, 23.813], [2.692, 9.879, 22.427], [9.666, 7.077, 20.103], [6.188, 3.154, 23.812], [7.816, 7.652, 18.752], [0.941, 7.112, 24.186], [9.694, 8.407, 23.815], [4.502, 9.936, 18.994], [2.691, 1.906, 22.227], [4.096, 8.046, 19.342], [4.441, 0.492, 22.712], [4.439, 5.74, 22.706], [7.859, 9.721, 18.897], [6.194, 7.152, 22.224], [1.294, 5.745, 16.681], [7.937, 1.859, 24.184], [0.806, 9.831, 18.897], [3.444, 2.566, 18.154], [2.734, 1.946, 20.009], [7.942, 7.109, 24.18], [0.94, 5.745, 22.71], [6.172, 7.097, 20.019], [0.937, 4.306, 24.239], [1.042, 3.208, 19.655], [2.62, 0.25, 18.798], [2.93, 3.49, 14.388], [4.439, 4.3, 24.234], [3.077, 2.468, 16.108], [0.825, 5.922, 20.614], [9.697, 1.908, 22.229], [2.692, 8.404, 23.813], [6.243, 0.796, 18.766], [4.55, 3.243, 20.23], [3.08, 6.505, 14.582], [7.995, 0.774, 20.577], [7.939, 4.302, 24.235], [7.939, 6.059, 20.621], [9.693, 9.879, 22.426], [8.093, 5.773, 13.543], [4.872, 10.229, 17.032], [6.19, 4.626, 22.421], [2.62, 6.908, 20.149], [9.611, 0.768, 18.523], [4.442, 7.107, 24.179], [2.69, 7.156, 22.226], [9.702, 7.158, 22.227], [4.472, 5.914, 20.592], [7.94, 5.741, 22.708], [9.578, 9.039, 19.674], [2.688, 4.628, 22.424], [7.941, 0.49, 22.713], [4.443, 9.549, 24.238], [7.94, 9.551, 24.238], [0.943, 9.554, 24.243], [4.447, 4.414, 18.534], [9.78, 5.661, 18.544], [6.288, 1.379, 16.872], [1.139, 3.013, 16.887], [4.47, 5.16, 12.672], [4.099, 4.972, 14.553], [0.235, -0.084, 16.561], [3.925, 4.478, 16.53], [0.809, 4.527, 18.077], [2.472, 7.296, 16.374], [7.294, 9.882, 16.884], [1.318, 8.415, 20.208], [9.912, 1.836, 16.5], [2.593, 5.305, 18.783], [3.796, 8.564, 12.584], [2.207, 0.862, 15.29], [6.101, 5.624, 18.532], [6.296, 3.128, 18.003], [9.525, 3.285, 17.974], [10.256, 2.117, 14.828], [0.338, 10.115, 13.852], [8.135, 4.982, 16.253], [5.896, 8.662, 16.028], [1.656, 8.258, 17.726], [1.93, 8.693, 15.192], [1.601, 1.546, 12.715]]}, "run_times": ["melt and quench of 2 cells with the learned potential PET-MAD, 64 runs (169 atoms): 2,205 to 4,944 s each on 4 vCPUs (AMD EPYC, Intel Xeon).", "r²SCAN relaxation, 128 runs (169 atoms): 111 to 1,099 s each on 16 vCPUs (AMD EPYC, Intel Xeon).", "HSE06 single point, 4 runs (169 atoms): 455 to 618 s each on 16 vCPUs (AMD EPYC)."]}